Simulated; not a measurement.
{"material": "Al0.75Sc0.25N with La on 16.7% of the cation sites, stress-free", "series": ["Wurtzites with 8 La on cation sites, in a cell of 48 formula units, stress-free: the host changes", "Al0.75Sc0.25N with 8 X on cation sites, in a cell of 48 formula units, stress-free: the element X changes", "Al0.75Sc0.25N with n La on cation sites, in a cell of 48 formula units, stress-free: the number n changes"], "method": "Plane-wave PAW DFT in our DFT code, with static nuclei, in a neutral periodic cell of 48 formula units, Al28Sc12La8N48. Structures were searched with the learned potential PET-MAD, which also proposed the steps, and relaxed on r²SCAN+rVV10's forces at the k-point (¼, ¼, ¼). Values in r²SCAN, PBEsol and LDA are each relaxed again in that functional, on its own lattice, and HSE06's are single points on the r²SCAN+rVV10 structures. Energies, gaps and charges are taken on four k-points that include Γ, after a search for lower electronic states, which also tries spin in the main method, and in the others if the gap is narrow. A gap is between the last filled and the first empty level there, a defect's included. The smooth cutoff is centred at 570 eV, or 510 eV in HSE06. The cell's size and c/a are free, and it keeps its hexagonal shape. The cations are in one fixed quasi-random arrangement. Coordinations are Hoppe's effective ones, with their weighted bond lengths. The dopants' and vacancies' sites aren't searched again in the reversed state, so it can differ in energy. Uniform reversal is a climbing elastic band on which the columns of atoms along c are held in step. The atoms are otherwise free. A barrier is its top over the starting state. That top wasn't tested for a second unstable direction, so a lower way may lie beside it. The polarisation is half the charge that a reversal moves along c, by Berry phases. Those phases, and the images' and the reversed state's energies, are at (¼, ¼, ¼). The steepest slope is the field along c at which the band's own path would run downhill throughout. Nothing is relaxed in a field, so it only estimates the intrinsic coercive field. Real films switch by nuclei and moving walls, at lower fields. The free path holds no atoms, and its barrier depends on the cell's size. It was searched with PET-MAD, on which its way between the saddles rests. The other methods have only the saddle that is highest in the main one.", "known_errors": ["The checks against measurements give mean differences, for r²SCAN+rVV10 unless another method is named. Our marks were set beforehand. A value's is in brackets, and changes between compositions or stresses have to be within 50% of their size, with 80% going the right way.", "The polarisation, against the remanent one of AlScN, AlBN, AlYN, AlGdN, GaScN and ZnMgO films: 7% off on 15 values (mark 10%); the changes are 37% off; 6 of 6 go the right way. This met our marks.", "The steepest slope of a uniform reversal's energy against its polarisation, in stress-free cells, against alloy films' coercive fields: 4.0 times as large on 9 values (mark 50%). This missed our marks. In clamped AlScN it's 6 times. Films switch by nuclei and moving walls.", "That slope's relative changes, against those of coercive fields: the changes are 39% off; 12 of 14 go the right way. This met our marks.", "Barriers have no measured values. Other dopants weren't checked, nor the effects of vacancies.", "VASP's r²SCAN+rVV10 differs by 1% on 6 barriers (of 228 meV per formula unit on average).", "In undoped crystals, on 24 barriers (of 409 meV per formula unit on average), the differences from the RPA are 3% for r²SCAN+rVV10, 4% for r²SCAN, 8% for PBEsol, 4% for LDA and 2% for HSE06.", "The free path is searched twice, the second time harder, and the lower sound one is kept. ", "Our DFT code warns that the Berry phases' mesh is coarse, but 2×2×4 k-points changed 7 polarisations by 0.2% at most.", "Another quasi-random arrangement of the dopants changed 12 uniform barriers by 4% on average, and 19 meV per formula unit at most."], "doubts": ["Some of these results are doubtful; see the notes after them."], "starting_state": {"r²SCAN+rVV10": {"a_A": 3.364, "c_A": 5.207, "c_over_a": 1.548, "mean_u": 0.3928, "least_and_most_buckling_of_a_column_A": [0.22, 0.75], "volume_per_cation_site_A3": 25.51, "by_element": {"Al": {"coordination": 3.9, "bond_A": 1.923, "bader_charge_e": 2.48}, "La": {"coordination": 4.1, "bond_A": 2.344, "bader_charge_e": 1.8}, "Sc": {"coordination": 4.0, "bond_A": 2.107, "bader_charge_e": 1.88}, "N": {"coordination": 3.4, "bond_A": 1.971, "bader_charge_e": -2.21}}}, "gap_eV": {"r²SCAN+rVV10": 2.5, "HSE06": 3.28}}, "uniform_reversal": {"by the layered hexagonal structure": {"motion": "Each buckled layer flattens, and buckles the other way.", "barrier_meV_per_formula_unit": {"r²SCAN+rVV10": 182.5, "r²SCAN": 189.3, "PBEsol": 140.4, "LDA": 138.4, "HSE06": 178.1}, "polarisation_uC_per_cm2": {"r²SCAN+rVV10": 104.2, "r²SCAN": 104.1, "PBEsol": 102.6, "LDA": 104.0}, "steepest_slope_as_a_field_there_and_back_MV_per_cm": {"r²SCAN+rVV10": [19.3, 27.6], "r²SCAN": [20.3, 28.7], "PBEsol": [15.0, 23.0], "LDA": [15.1, 23.4]}, "reversed_state's_energy_meV_per_formula_unit": {"r²SCAN+rVV10": -7.7, "r²SCAN": -7.9, "PBEsol": -6.5, "LDA": -6.6}, "r²SCAN+rVV10": {"anions'_mean_travel_against_the_cations_A": 1.117, "effective_charge_of_an_anion_over_that_travel_e": -2.97, "images": {"charge_switched_uC_per_cm2": [0.0, 2.7, 10.8, 23.5, 42.9, 71.8, 107.5, 142.0, 169.0, 186.9, 197.8, 203.9, 208.4], "energy_meV_per_formula_unit": [0.0, 4.3, 20.7, 59.2, 110.8, 160.4, 182.0, 163.1, 121.0, 72.1, 30.4, 2.3, -7.7], "largest_force_left_eV_per_A": 0.03}}, "top": {"r²SCAN+rVV10": {"a_A": 3.559, "c_A": 4.535, "c_over_a": 1.274, "mean_u": 0.5028, "least_and_most_buckling_of_a_column_A": [-0.04, 0.07], "volume_per_cation_site_A3": 24.87, "by_element": {"Al": {"coordination": 4.0, "bond_A": 1.963, "bader_charge_e": 2.48}, "La": {"coordination": 4.6, "bond_A": 2.376, "bader_charge_e": 1.79}, "Sc": {"coordination": 4.6, "bond_A": 2.131, "bader_charge_e": 1.88}, "N": {"coordination": 3.7, "bond_A": 2.019, "bader_charge_e": -2.22}}}, "gap_eV": {"r²SCAN+rVV10": 1.65, "HSE06": 2.31}}}}, "lowest_free_path_found": {"search": "PET-MAD relaxed 10 paths, towards 1 reversed state. The one that was kept, by its r²SCAN+rVV10 top, began as the route by the layered hexagonal structure, taken by single columns. It has 10 high summits in PET-MAD, of which r²SCAN+rVV10 refined 2.", "barrier_meV_per_formula_unit": {"r²SCAN+rVV10": 23.9, "r²SCAN": 18.3, "PBEsol": 25.7, "LDA": 28.2, "HSE06": 17.2}, "PET-MAD": {"deepest_well_on_the_way_under_both_polar_states_meV_per_formula_unit": 26}, "r²SCAN+rVV10": {"barrier_eV_per_cell": 1.15, "barrier_over_the_lowest_uniform_one": 0.13, "columns_at_the_top": {"under a fifth of the way": 8, "on their way": 2, "over four fifths of the way": 14}}, "top": {"r²SCAN+rVV10": {"a_A": 3.366, "c_A": 5.325, "c_over_a": 1.582, "mean_u": 0.5323, "least_and_most_buckling_of_a_column_A": [-0.79, 0.85], "volume_per_cation_site_A3": 26.12, "by_element": {"Al": {"coordination": 3.8, "bond_A": 1.911, "bader_charge_e": 2.48}, "La": {"coordination": 4.1, "bond_A": 2.369, "bader_charge_e": 1.84}, "Sc": {"coordination": 3.9, "bond_A": 2.096, "bader_charge_e": 1.87}, "N": {"coordination": 3.3, "bond_A": 1.96, "bader_charge_e": -2.22}}}, "gap_eV": {"r²SCAN+rVV10": 2.4, "HSE06": 3.15}}}, "changes": {"from": "AlN with Sc on 25% of the cation sites, stress-free", "the barrier to uniform reversal by the layered hexagonal structure, in meV per formula unit": {"r²SCAN+rVV10": 65.1, "r²SCAN": 62.5, "PBEsol": 55.0, "LDA": 58.6, "HSE06": 62.8, "methods_agree_on_the_sign": "yes"}, "the barrier on the lowest free path found, in meV per formula unit": {"r²SCAN+rVV10": -51.3, "r²SCAN": -54.9, "PBEsol": -45.7, "LDA": -45.2, "HSE06": -55.1, "methods_agree_on_the_sign": "yes"}, "the polarisation that reverses by the layered hexagonal structure, in μC/cm²": {"r²SCAN+rVV10": -12.7, "r²SCAN": -13.2, "PBEsol": -13.0, "LDA": -12.6, "methods_agree_on_the_sign": "yes"}}, "r²SCAN+rVV10_structure_at_the_top_by_the_layered_hexagonal_structure": {"cell_A": [[10.676, 0.0, 0.0], [0.0, 12.328, 0.0], [0.0, 0.0, 9.07]], "fractional_positions": {"Al": "0.9994 0.9964 0.9834; 0.1632 0.2326 0.9838; 0.9943 0.1458 0.2115; 0.1871 0.4177 0.2085; 0.9976 0.9891 0.4658; 0.9963 0.1432 0.7382; 0.0163 0.4912 0.9947; 0.1593 0.9225 0.2217; 0.0305 0.4996 0.4553; 0.1601 0.7587 0.4802; 0.0021 0.6736 0.7366; 0.1570 0.9205 0.7258; 0.3393 0.1672 0.2170; 0.5003 0.4065 0.2281; 0.5118 0.2492 0.4657; 0.3471 0.5083 0.9841; 0.4837 0.7641 0.9824; 0.4894 0.9276 0.2048; 0.4689 0.7600 0.4554; 0.4854 0.9265 0.7404; 0.8517 0.2353 0.9938; 0.6695 0.1703 0.2017; 0.8447 0.2293 0.4528; 0.6743 0.1646 0.7478; 0.8221 0.7631 0.9691; 0.8266 0.9262 0.2005; 0.6292 0.5045 0.4532; 0.8472 0.9211 0.7498", "La": "0.1531 0.2488 0.4664; 0.1810 0.4168 0.7308; 0.9843 0.6746 0.2229; 0.6645 0.0124 0.4764; 0.8518 0.3951 0.7078; 0.6896 0.4955 0.9742; 0.8251 0.7439 0.4838; 0.6446 0.6796 0.7177", "Sc": "0.1561 0.7579 0.9659; 0.3184 0.0019 0.9780; 0.5004 0.2523 0.9780; 0.3271 0.9956 0.4686; 0.3378 0.1610 0.7266; 0.5047 0.4085 0.7042; 0.3232 0.6779 0.2146; 0.3475 0.5171 0.4543; 0.3227 0.6814 0.7230; 0.6635 0.0019 0.9730; 0.8588 0.3960 0.2419; 0.6383 0.6821 0.2193", "N": "0.9938 0.9894 0.2160; 0.1734 0.2450 0.2010; 0.9805 0.1366 0.4596; 0.1858 0.4374 0.4500; 0.0018 0.9935 0.7368; 0.1484 0.2204 0.7507; 0.0035 0.1514 0.9965; 0.1847 0.4248 0.9957; 0.0259 0.4895 0.2170; 0.1665 0.7719 0.2228; 0.0222 0.6564 0.4975; 0.1501 0.9142 0.4714; 0.0109 0.5230 0.7372; 0.1498 0.7664 0.7290; 0.9829 0.6632 0.9664; 0.1510 0.9235 0.9799; 0.3246 0.0068 0.2220; 0.5034 0.2461 0.2182; 0.3629 0.1650 0.4713; 0.4961 0.4031 0.4574; 0.3218 0.9930 0.7263; 0.5180 0.2392 0.7273; 0.3292 0.1703 0.9771; 0.4935 0.4198 0.9795; 0.3514 0.4992 0.2152; 0.4791 0.7755 0.2068; 0.3164 0.6887 0.4702; 0.4842 0.9062 0.4693; 0.3638 0.5189 0.7263; 0.4721 0.7794 0.7360; 0.3325 0.6690 0.9757; 0.4887 0.9196 0.9802; 0.6605 0.0083 0.2088; 0.8385 0.2245 0.2180; 0.6759 0.2014 0.4694; 0.9189 0.3740 0.4573; 0.6550 0.0017 0.7426; 0.8409 0.2062 0.7334; 0.6822 0.1768 0.9818; 0.8799 0.3891 0.9891; 0.6747 0.4842 0.2524; 0.7964 0.7778 0.2059; 0.5968 0.6554 0.4441; 0.8509 0.9170 0.4815; 0.6663 0.4922 0.6728; 0.8499 0.7674 0.7539; 0.6493 0.6904 0.9775; 0.8403 0.9226 0.9735"}}, "notes_on_the_results": {"doubts": ["In PET-MAD the free path passes through a structure 26 meV per formula unit below both polar states. The barrier that is given counts from the start, and the climb out of that structure is larger."]}, "run_times": ["one route's r²SCAN+rVV10 relaxations and elastic bands in our DFT code, with starts and steps from PET-MAD (96 atoms): 1,252 s on 8 vCPUs (AMD EPYC).", "a search for paths with PET-MAD, and its r²SCAN+rVV10 saddles in our DFT code, 2 runs (96 atoms): 2,069 to 5,368 s each on 16 vCPUs (AMD EPYC, Intel Xeon).", "r²SCAN+rVV10 single points in our DFT code, with a search for lower electronic states and Bader charges (96 atoms): 606 s on 16 vCPUs (AMD EPYC).", "the phases, bands and saddle relaxed again in r²SCAN, in our DFT code, with steps from PET-MAD (96 atoms): 630 s on 8 vCPUs (AMD EPYC).", "r²SCAN single points in our DFT code, with a search for lower electronic states (96 atoms): 264 s on 16 vCPUs (AMD EPYC).", "the phases, bands and saddle relaxed again in PBEsol, in our DFT code, with steps from PET-MAD (96 atoms): 556 s on 8 vCPUs (AMD EPYC).", "PBEsol single points in our DFT code, with a search for lower electronic states (96 atoms): 55 s on 16 vCPUs (AMD EPYC).", "the phases, bands and saddle relaxed again in LDA, in our DFT code, with steps from PET-MAD (96 atoms): 593 s on 8 vCPUs (AMD EPYC).", "LDA single points in our DFT code, with a search for lower electronic states (96 atoms): 47 s on 16 vCPUs (AMD EPYC).", "HSE06 single points in our DFT code, with a search for lower electronic states (96 atoms): 46 s on one H200.", "r²SCAN+rVV10 single points in our DFT code, with a search for lower electronic states and Berry phases (96 atoms): 510 s on 16 vCPUs (AMD EPYC).", "r²SCAN single points in our DFT code, with a search for lower electronic states and Berry phases (96 atoms): 328 s on 16 vCPUs (AMD EPYC).", "PBEsol single points in our DFT code, with a search for lower electronic states and Berry phases (96 atoms): 102 s on 16 vCPUs (AMD EPYC).", "LDA single points in our DFT code, with a search for lower electronic states and Berry phases (96 atoms): 91 s on 16 vCPUs (Intel Xeon)."]}